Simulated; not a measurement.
{"formula": "Ni6RuPt5", "space_group": "Immm", "property": "orbital make-up of the electronic states", "method": {"name": "r²SCAN, with Löwdin's projections of the states", "program": "our DFT code", "known_error": "In our tests on 61 crystals, our DFT code and VASP agreed within 0.05 eV on a centre and 1 point on a share nine times in ten, but another choice of orbitals often changes a share by 10 to 60% of itself, and typically moves a centre by 0.1 eV, or by 0.3 for an early metal's d and 0.7 for a metal's p."}, "notes": ["Our DFT code projects the states on free atoms' orbitals, made orthogonal by Löwdin's method, and our own script averages over energy, so counts and shares are approximate.", "A shell's centre is the mean energy of the middle 80% of its filled states, over all its element's atoms, and its marks are the means around their 10% and 90% points. Its count includes its share of the bonds, so a formally empty shell has one too.", "Energies are from the Fermi level, and states are counted down to −12 eV. A shell may have gaps between its marks, so its centre is a mean and needn't be a level. Weight in a distant band can pull a mark far out, and the centre too.", "Densities of states are of both spins, and are converged to about 5%, except beside narrow peaks and in dips. Those at the Fermi level are averaged over about 0.1 eV, so beside a steep edge they take in its tail.", "The rest of the states lies in shells that aren't named, such as most elements' outer s, or in no orbital, as between the atoms. Most metals' empty p shells aren't projected on, so their neighbours' counts and shares take in part of that weight.", "These states are calculated without spin–orbit coupling, which would split Pt 5d.", "The remaining notes are on the crystal's structure and ground state.", "The magnetic orders were compared without spin–orbit coupling, which is strong on Ru, and can change which is lowest.", "r²SCAN can give a metal moments that are too large, or that the real one lacks, and can choose the wrong order."], "values": {"filled_shells": {"Ni 3d": {"electrons_per_atom": 8.7, "centre_eV": -2.08, "lower_mark_eV": -4.4, "upper_mark_eV": -0.5}, "Ru 4d": {"electrons_per_atom": 7.3, "centre_eV": -2.85, "lower_mark_eV": -5.6, "upper_mark_eV": -0.5}, "Pt 5d": {"electrons_per_atom": 9.0, "centre_eV": -3.7, "lower_mark_eV": -5.9, "upper_mark_eV": -0.9}}, "states_at_the_fermi_level_per_eV_per_atom": 1.1, "mean_states_per_eV_per_atom_in_ranges_from_the_fermi_level": {"−1.5 to 0 eV": 1.68, "−0.3 to 0 eV": 1.19, "0 to 0.3 eV": 0.89, "0 to 1.5 eV": 0.69}, "shares_at_the_fermi_level_percent": {"Ni 3d": 63, "Pt 5d": 22, "Ru 4d": 6, "the rest": 9}, "states_at_the_fermi_level_per_eV_per_atom_of_its_element": {"Ni 3d": 1.4, "Ru 4d": 0.77, "Pt 5d": 0.58}}, "structure": {"cell": {"a": 3.809, "b": 7.183, "c": 11.433}, "sites": [["Ni", "4g", 0, 0.2466, 0], ["Ni", "8l", 0, 0.2516, 0.3339], ["Ru", "2b", 0, 0.5, 0.5], ["Pt", "2c", 0.5, 0.5, 0], ["Pt", "4i", 0, 0, 0.1639], ["Pt", "4j", 0.5, 0, 0.3344]], "relaxed_in": "r²SCAN", "starting_structure": "a calculated one from the Alexandria database"}, "ground_state": {"method": "r²SCAN", "program": "our DFT code", "energy_above_hull_meV_per_atom": 43, "magnetic_order": "ferromagnetic"}, "notes_on_the_results": {"notes": ["Within 1.5 eV of the Fermi level the density of states, per eV and atom and averaged over about 0.1 eV, is highest (2.28) at −1.30 eV. Within 1.5 eV of the Fermi level it is lowest (0.30) at the upper end of that range."]}, "run_times": {"this_property": ["Our DFT code, r²SCAN single point with density of states (12 atoms, 11×11×11 k-mesh, 20×20×20 k-mesh for the density of states, spin-polarised): 2.9 min on 16 vCPUs (AMD EPYC)."]}}